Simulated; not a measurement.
{"formula": "CuMoO4", "space_group": "P-1", "property": "Bader charges", "method": {"name": "r²SCAN, with Bader's analysis of the density", "program": "our DFT code", "known_error": "In our tests on over 100 crystals, our DFT code's and VASP's mean charges of an element differed by 0.01 e in the median, and by about 0.3 e at most, in perchlorates, where our DFT code's match a calculation with all the electrons."}, "notes": ["Sites are numbered by element in the order of the structure's list, and are given only where an element's atoms differ by 0.05 e or more.", "A Bader charge is not an oxidation state: in a salt it's usually smaller, and in an alloy it also counts how the atoms share the space.", "Our own script averages the atoms' charges, and gives any maximum of the density on a bond between two like atoms of a non-metal or metalloid to those atoms.", "The remaining notes are on the crystal's structure and ground state.", "r²SCAN can choose the wrong magnetic order, or give one to a crystal that really has none."], "caution": "The crystal's structure or ground state is in some doubt; see the notes after the results.", "structure": {"cell": {"a": 6.758, "b": 8.354, "c": 9.966, "alpha": 97.27, "beta": 106.67, "gamma": 100.89}, "sites": [["Cu", "2i", 0.0387, 0.117, 0.2624], ["Cu", "2i", 0.2481, 0.699, 0.9073], ["Cu", "2i", 0.453, 0.2942, 0.5102], ["Mo", "2i", 0.007, 0.727, 0.3949], ["Mo", "2i", 0.3017, 0.4191, 0.1542], ["Mo", "2i", 0.4921, 0.9629, 0.7506], ["O", "2i", -0.0009, 0.091, 0.6789], ["O", "2i", 0.0494, 0.2772, 0.1343], ["O", "2i", 0.0845, 0.444, 0.7418], ["O", "2i", 0.1563, 0.2892, 0.4911], ["O", "2i", 0.2459, 0.8559, 0.7779], ["O", "2i", 0.2452, 0.5667, 0.0503], ["O", "2i", 0.2745, 0.7359, 0.4997], ["O", "2i", 0.3425, 0.162, 0.3162], ["O", "2i", 0.3426, 0.9265, 0.0869], ["O", "2i", 0.4346, 0.1052, 0.6448], ["O", "2i", 0.4325, 0.5203, 0.3327], ["O", "2i", 0.4669, 0.3095, 0.0911]], "relaxed_in": "r²SCAN", "starting_structure": "a calculated one from the Materials Project"}, "values": {"mean_charges_e": {"Cu": 1.33, "Mo": 2.73, "O": -1.02}, "charges_of_unlike_sites_e": {"Cu1": 1.3, "Cu2": 1.36, "Cu3": 1.33, "O1": -1.05, "O2": -1.06, "O3": -0.96, "O4": -1.06, "O5": -1.08, "O6": -0.96, "O7": -1.06, "O8": -1.11, "O9": -0.9, "O10": -0.93, "O11": -1.01, "O12": -1.02}, "mean_basin_volumes_Å3": {"Cu": 9.8, "Mo": 11.0, "O": 15.9}}, "ground_state": {"method": "r²SCAN", "program": "our DFT code", "energy_above_hull_meV_per_atom": 10, "magnetic_order": "ferrimagnetic", "kind_of_order_is_decided_in_this_method": false}, "notes_on_the_results": {"notes": ["The basins leave out 3% of the cell, where the density is under 0.001 electrons per bohr³.", "The remaining notes are on the crystal's structure and ground state.", "The crystal lies 10 meV per atom above another structure of this formula, a measured one (COD 1535336) in space group P-1 too but with its atoms arranged differently.", "The magnetic order is undecided, since the lowest states are too close to rank with confidence.", "Without a U, the gap in r²SCAN of a compound with moments on an open d shell can be several times too narrow."]}, "run_times": {"this_property": ["Our DFT code, r²SCAN single point with Bader charges (36 atoms, 96 k-points, spin-polarised): 1.9 min on 16 vCPUs (AMD EPYC)."]}}